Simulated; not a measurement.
{"formula": "Ba3(BO3)(PO4)", "space_group": "P6_3mc", "property": "shifts of the vibrations at Γ with pressure", "method": {"name": "harmonic modes at Γ, from force constants by perturbation theory in r²SCAN, in cells with 2% less and more volume, with the shape and atoms relaxed", "program": "The DFT code, with our own scripts for the modes and their slopes", "known_error": "In our tests on 14 insulators without moments, half of 62 measured slopes, all under 10 cm⁻¹ per GPa, were met within 0.4, and nine in ten within 1.1."}, "notes": ["A Grüneisen parameter is −d ln ν/d ln V, and a slope is that times the frequency over the bulk modulus, both at zero pressure and 0 K.", "Under 50 cm⁻¹ neither a Grüneisen parameter nor a slope counts as a value, since a small error in the forces can change them much.", "In our tests, two codes' Grüneisen parameters differed by up to 0.15 for lines above 170 cm⁻¹, and mostly by up to 0.4 for those from 90 to 150, and none under 90 was compared. For a line near 90 cm⁻¹ that pressure softens fast, they were −5.9 and −4.4.", "Polar modes are taken at their transverse frequencies.", "The remaining notes are on the crystal's structure and ground state.", "The gap in r²SCAN is typically 20 to 30% too narrow, by our tests."], "caution": "Some of these results are doubtful; see the notes after them.", "structure": {"cell": {"a": 5.521, "c": 14.723}, "sites": [["Ba", "2a", 0, 0, 0], ["Ba", "2b", "1/3", "2/3", 0.1213], ["Ba", "2b", "1/3", "2/3", 0.8374], ["B", "2b", "1/3", "2/3", 0.4787], ["P", "2a", 0, 0, 0.2231], ["O", "2a", 0, 0, 0.3276], ["O", "6c", 0.1511, 0.8489, 0.6866], ["O", "6c", 0.4786, 0.5214, 0.478]], "relaxed_in": "r²SCAN", "starting_structure": "a calculated one from the Materials Project"}, "values": {"highest_mode_slope_cm-1_per_GPa": 8.1, "highest_mode_gruneisen_parameter": 0.47, "least_gruneisen_parameter_of_modes_from_50_cm-1": -0.03, "modes": [{"frequency_cm-1": 37, "symmetry": "B2", "allowed_in": "neither Raman nor infrared", "gruneisen_parameter": null, "slope_cm-1_per_GPa": null, "kinetic_energy_and_motion": "O 100%; turns PO₄ groups"}, {"frequency_cm-1": 37, "symmetry": "A2", "allowed_in": "neither Raman nor infrared", "gruneisen_parameter": null, "slope_cm-1_per_GPa": null, "kinetic_energy_and_motion": "O 100%; turns PO₄ groups"}, {"frequency_cm-1": 44, "symmetry": "E2", "allowed_in": "Raman", "gruneisen_parameter": null, "slope_cm-1_per_GPa": null, "kinetic_energy_and_motion": "Ba 76%, O 23%"}, {"frequency_cm-1": 49, "symmetry": "E1", "allowed_in": "Raman and infrared", "gruneisen_parameter": null, "slope_cm-1_per_GPa": null, "kinetic_energy_and_motion": "O 70%, Ba 28%; turns PO₄ groups"}, {"frequency_cm-1": 55, "symmetry": "E2", "allowed_in": "Raman", "gruneisen_parameter": 2.4, "slope_cm-1_per_GPa": 1.9, "kinetic_energy_and_motion": "Ba 78%, O 18%"}, {"frequency_cm-1": 66, "symmetry": "E2", "allowed_in": "Raman", "gruneisen_parameter": 2.5, "slope_cm-1_per_GPa": 2.4, "kinetic_energy_and_motion": "O 75%"}, {"frequency_cm-1": 91, "symmetry": "E1", "allowed_in": "Raman and infrared", "gruneisen_parameter": 2.6, "slope_cm-1_per_GPa": 3.4, "kinetic_energy_and_motion": "Ba 77%, O 20%"}, {"frequency_cm-1": 92, "symmetry": "B1", "allowed_in": "neither Raman nor infrared", "gruneisen_parameter": 1.1, "slope_cm-1_per_GPa": 1.4, "kinetic_energy_and_motion": "Ba 83%"}, {"frequency_cm-1": 99, "symmetry": "E1", "allowed_in": "Raman and infrared", "gruneisen_parameter": 1.6, "slope_cm-1_per_GPa": 2.2, "kinetic_energy_and_motion": "Ba 62%, O 28%"}, {"frequency_cm-1": 101, "symmetry": "B1", "allowed_in": "neither Raman nor infrared", "gruneisen_parameter": 2.6, "slope_cm-1_per_GPa": 3.7, "kinetic_energy_and_motion": "Ba 86%"}, {"frequency_cm-1": 107, "symmetry": "A1", "allowed_in": "Raman and infrared", "gruneisen_parameter": 2.0, "slope_cm-1_per_GPa": 3.1, "kinetic_energy_and_motion": "Ba 92%"}, {"frequency_cm-1": 112, "symmetry": "E2", "allowed_in": "Raman", "gruneisen_parameter": 1.7, "slope_cm-1_per_GPa": 2.7, "kinetic_energy_and_motion": "Ba 89%"}, {"frequency_cm-1": 123, "symmetry": "E2", "allowed_in": "Raman", "gruneisen_parameter": 4.7, "slope_cm-1_per_GPa": 8.4, "kinetic_energy_and_motion": "O 59%, Ba 26%"}, {"frequency_cm-1": 126, "symmetry": "E1", "allowed_in": "Raman and infrared", "gruneisen_parameter": 4.1, "slope_cm-1_per_GPa": 7.4, "kinetic_energy_and_motion": "O 46%, Ba 43%"}, {"frequency_cm-1": 129, "symmetry": "B1", "allowed_in": "neither Raman nor infrared", "gruneisen_parameter": 2.1, "slope_cm-1_per_GPa": 3.8, "kinetic_energy_and_motion": "Ba 97%"}, {"frequency_cm-1": 139, "symmetry": "A1", "allowed_in": "Raman and infrared", "gruneisen_parameter": 1.8, "slope_cm-1_per_GPa": 3.5, "kinetic_energy_and_motion": "Ba 99%"}, {"frequency_cm-1": 174, "symmetry": "A1", "allowed_in": "Raman and infrared", "gruneisen_parameter": 2.7, "slope_cm-1_per_GPa": 6.7, "kinetic_energy_and_motion": "O 51%, Ba 35%"}, {"frequency_cm-1": 176, "symmetry": "E2", "allowed_in": "Raman", "gruneisen_parameter": 1.53, "slope_cm-1_per_GPa": 3.9, "kinetic_energy_and_motion": "O 84%; turns BO₃ groups"}, {"frequency_cm-1": 177, "symmetry": "E1", "allowed_in": "Raman and infrared", "gruneisen_parameter": 1.48, "slope_cm-1_per_GPa": 3.8, "kinetic_energy_and_motion": "O 85%; turns BO₃ groups"}, {"frequency_cm-1": 204, "symmetry": "E1", "allowed_in": "Raman and infrared", "gruneisen_parameter": 2.12, "slope_cm-1_per_GPa": 6.2, "kinetic_energy_and_motion": "O 84%"}, {"frequency_cm-1": 205, "symmetry": "E2", "allowed_in": "Raman", "gruneisen_parameter": 2.1, "slope_cm-1_per_GPa": 6.2, "kinetic_energy_and_motion": "O 84%"}, {"frequency_cm-1": 208, "symmetry": "B2", "allowed_in": "neither Raman nor infrared", "gruneisen_parameter": 1.93, "slope_cm-1_per_GPa": 5.8, "kinetic_energy_and_motion": "O 100%; turns BO₃ groups"}, {"frequency_cm-1": 208, "symmetry": "A2", "allowed_in": "neither Raman nor infrared", "gruneisen_parameter": 1.93, "slope_cm-1_per_GPa": 5.8, "kinetic_energy_and_motion": "O 100%; turns BO₃ groups"}, {"frequency_cm-1": 223, "symmetry": "A1", "allowed_in": "Raman and infrared", "gruneisen_parameter": 1.59, "slope_cm-1_per_GPa": 5.1, "kinetic_energy_and_motion": "O 71%, P 15%; shifts BO₃ groups"}, {"frequency_cm-1": 237, "symmetry": "B1", "allowed_in": "neither Raman nor infrared", "gruneisen_parameter": 1.35, "slope_cm-1_per_GPa": 4.6, "kinetic_energy_and_motion": "O 54%, P 31%; shifts PO₄ groups"}, {"frequency_cm-1": 266, "symmetry": "B1", "allowed_in": "neither Raman nor infrared", "gruneisen_parameter": 1.31, "slope_cm-1_per_GPa": 5.0, "kinetic_energy_and_motion": "O 59%, Ba 20%, B 19%; shifts BO₃ groups"}, {"frequency_cm-1": 400, "symmetry": "E2", "allowed_in": "Raman", "gruneisen_parameter": 0.44, "slope_cm-1_per_GPa": 2.5, "kinetic_energy_and_motion": "O 100%; bends PO₄ groups"}, {"frequency_cm-1": 400, "symmetry": "E1", "allowed_in": "Raman and infrared", "gruneisen_parameter": 0.45, "slope_cm-1_per_GPa": 2.6, "kinetic_energy_and_motion": "O 100%; bends PO₄ groups"}, {"frequency_cm-1": 548, "symmetry": "E2", "allowed_in": "Raman", "gruneisen_parameter": 0.16, "slope_cm-1_per_GPa": 1.3, "kinetic_energy_and_motion": "O 75%, P 25%; bends PO₄ groups"}, {"frequency_cm-1": 548, "symmetry": "E1", "allowed_in": "Raman and infrared", "gruneisen_parameter": 0.16, "slope_cm-1_per_GPa": 1.3, "kinetic_energy_and_motion": "O 75%, P 25%; bends PO₄ groups"}, {"frequency_cm-1": 573, "symmetry": "E1", "allowed_in": "Raman and infrared", "gruneisen_parameter": 0.36, "slope_cm-1_per_GPa": 3.0, "kinetic_energy_and_motion": "O 92%; bends BO₃ groups"}, {"frequency_cm-1": 573, "symmetry": "E2", "allowed_in": "Raman", "gruneisen_parameter": 0.36, "slope_cm-1_per_GPa": 3.0, "kinetic_energy_and_motion": "O 92%; bends BO₃ groups"}, {"frequency_cm-1": 590, "symmetry": "A1", "allowed_in": "Raman and infrared", "gruneisen_parameter": 0.29, "slope_cm-1_per_GPa": 2.5, "kinetic_energy_and_motion": "O 73%, P 26%; bends PO₄ groups"}, {"frequency_cm-1": 597, "symmetry": "B1", "allowed_in": "neither Raman nor infrared", "gruneisen_parameter": 0.32, "slope_cm-1_per_GPa": 2.8, "kinetic_energy_and_motion": "O 80%, P 20%; bends PO₄ groups"}, {"frequency_cm-1": 750, "symmetry": "A1", "allowed_in": "Raman and infrared", "gruneisen_parameter": -0.03, "slope_cm-1_per_GPa": -0.4, "kinetic_energy_and_motion": "B 78%, O 22%; bends BO₃ groups"}, {"frequency_cm-1": 757, "symmetry": "B1", "allowed_in": "neither Raman nor infrared", "gruneisen_parameter": -0.01, "slope_cm-1_per_GPa": -0.1, "kinetic_energy_and_motion": "B 76%, O 24%; bends BO₃ groups"}, {"frequency_cm-1": 903, "symmetry": "A1", "allowed_in": "Raman and infrared", "gruneisen_parameter": 0.45, "slope_cm-1_per_GPa": 5.8, "kinetic_energy_and_motion": "O 100%; stretches B–O symmetrically"}, {"frequency_cm-1": 903, "symmetry": "B1", "allowed_in": "neither Raman nor infrared", "gruneisen_parameter": 0.45, "slope_cm-1_per_GPa": 5.8, "kinetic_energy_and_motion": "O 100%; stretches B–O symmetrically"}, {"frequency_cm-1": 944, "symmetry": "A1", "allowed_in": "Raman and infrared", "gruneisen_parameter": 0.29, "slope_cm-1_per_GPa": 4.0, "kinetic_energy_and_motion": "O 100%; stretches P–O symmetrically"}, {"frequency_cm-1": 945, "symmetry": "B1", "allowed_in": "neither Raman nor infrared", "gruneisen_parameter": 0.29, "slope_cm-1_per_GPa": 3.9, "kinetic_energy_and_motion": "O 100%; stretches P–O symmetrically"}, {"frequency_cm-1": 1031, "symmetry": "E1", "allowed_in": "Raman and infrared", "gruneisen_parameter": 0.24, "slope_cm-1_per_GPa": 3.5, "kinetic_energy_and_motion": "O 56%, P 44%; stretches P–O antisymmetrically"}, {"frequency_cm-1": 1031, "symmetry": "E2", "allowed_in": "Raman", "gruneisen_parameter": 0.24, "slope_cm-1_per_GPa": 3.5, "kinetic_energy_and_motion": "O 56%, P 44%; stretches P–O antisymmetrically"}, {"frequency_cm-1": 1060, "symmetry": "A1", "allowed_in": "Raman and infrared", "gruneisen_parameter": 0.48, "slope_cm-1_per_GPa": 7.3, "kinetic_energy_and_motion": "O 57%, P 42%; stretches P–O antisymmetrically"}, {"frequency_cm-1": 1107, "symmetry": "B1", "allowed_in": "neither Raman nor infrared", "gruneisen_parameter": 0.47, "slope_cm-1_per_GPa": 7.5, "kinetic_energy_and_motion": "O 57%, P 42%; stretches P–O antisymmetrically"}, {"frequency_cm-1": 1196, "symmetry": "E2", "allowed_in": "Raman", "gruneisen_parameter": 0.47, "slope_cm-1_per_GPa": 8.1, "kinetic_energy_and_motion": "B 77%, O 23%; stretches B–O antisymmetrically"}, {"frequency_cm-1": 1196, "symmetry": "E1", "allowed_in": "Raman and infrared", "gruneisen_parameter": 0.47, "slope_cm-1_per_GPa": 8.1, "kinetic_energy_and_motion": "B 76%, O 23%; stretches B–O antisymmetrically"}], "bulk_modulus_GPa": 69, "percent_change_of_axes_for_1_percent_of_volume": {"a": 0.33, "c": 0.35}}, "ground_state": {"method": "r²SCAN", "program": "dft", "energy_above_hull_meV_per_atom": 29, "magnetic_order": "none"}, "notes_on_the_results": {"notes": ["The lines at 37 and 37 cm⁻¹ would turn imaginary within the range of volume, so their slopes hold only close to the relaxed crystal.", "Its harmonic spectrum, by frozen waves, has a mode of 29i cm⁻¹ at M, so the crystal may distort at 0 K, and all of this is for the undistorted structure."]}, "run_times": {"this_property": ["r²SCAN relaxation in a fixed cell, 5 runs (24 atoms, 147 k-points): from 18 s (3 steps) to 32 s (5 steps) on 16 vCPUs (AMD EPYC), summing to 2.0 min.", "r²SCAN DFPT Γ-point phonons with their ground state, 3 runs (24 atoms, 32 k-points): 46 to 91 s each on 16 vCPUs (AMD EPYC), summing to 3.4 min.", "Together these used 85 vCPU-minutes."]}}